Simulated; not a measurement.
{"formula": "Ba4YBi3O12", "space_group": "Im-3m", "property": "optical response and colour of a metal", "method": {"name": "r²SCAN", "program": "dft", "known_error": "In our tests on 21 metals, its reflectance near 633 nm missed the measured one by 4 percentage points in the median, but by 19 to 28 in copper, TiN and AuAl₂, and in an earlier test by 38 in VN."}, "notes": ["The spectrum is that of independent particles, without local fields or spin–orbit coupling. The free electrons' damping isn't calculated, but taken as 0.1 eV. The transitions between bands are smeared by 0.1 eV, and their lifetimes, which would smooth peaks and dips, are left out.", "A reflectance is a flat surface's at normal incidence, and the colour is that of its mirror reflection in daylight. They and ε are means over polarisations. The film is free-standing and has that mean ε, and the sunlight is AM1.5G. The sphere is far smaller than the wavelength, and a value for a range is a mean over photon energy.", "The lowest plasmon is taken as the first energy at which ε₁ rises through zero with an ε₂ under 2, or under 5 if that zero is sharp. The strongest peak of energy loss can lie far higher."], "caution": "The crystal's structure or ground state is in some doubt; see the notes after the results.", "values": {"unscreened_plasma_energy_of_free_electrons_eV": 1.78, "lowest_plasmon_eV": 0.98, "interband_onset_eV": null, "width_of_clear_window_above_plasmon_eV": 0.59, "reflectance_percent": {"450 nm": 16, "550 nm": 16, "633 nm": 15, "650 nm": 15}, "permittivity_at_633_nm": {"ε1": 4.4, "ε2": 1.9}, "interband_ε2": {"0.5 eV": 3.9, "0.75 eV": 1.3, "1 eV": 0.59, "1.25 eV": 0.48, "1.5 eV": 0.85, "2 eV": 1.8, "3 eV": 2.0, "5 eV": 2.9}, "colour_CIELAB": {"L*": 47, "a*": -4, "b*": -1, "C*": 4}, "sunlight_absorbed_by_an_opaque_piece_percent": 80, "daylight_through_a_10_nm_film_percent": 78, "absorption_of_a_small_sphere_in_water_um2_per_um3": {"400 to 700 nm": 9.3, "700 to 1350 nm": 3.8}, "mean_interband_ε2_from_800_to_2500_nm": 1.1}, "structure": {"cell": {"a": 8.682}, "sites": [["Ba", "8c", 0.25, 0.25, 0.25], ["Y", "2a", 0, 0, 0], ["Bi", "6b", 0, 0.5, 0.5], ["O", "12d", 0.25, 0, 0.5], ["O", "12e", 0.2545, 0, 0]], "relaxed_in": "r²SCAN", "starting_structure": "a calculated one from the Alexandria database"}, "ground_state": {"method": "r²SCAN", "program": "dft", "energy_above_hull_meV_per_atom": 48, "magnetic_order": "none"}, "notes_on_the_results": {"notes": ["With the transitions between bands, the lowest plasmon lies at 0.98 eV, where the mean ε₁ rises through zero and ε₂, with the free electrons' part, is 0.94.", "Up to 8 eV, the mean ε₂ of the transitions between bands has local peaks of 3.4 at 2.6 eV and 2.9 at 5.0 eV. It is already over 1 at 0.3 eV, the lowest energy that is looked at, so no onset is given. But it falls under 1 higher up. Counting only energies below 5 eV, it stays there longest from 0.83 eV, and that stretch ends at 1.57 eV. It stays under 1 from the plasmon up to 1.57 eV, which is a clear window of 0.59 eV.", "Between 0.5 and 5 eV, a small sphere of it in water absorbs with its most prominent peak at 0.79 eV, where its cross-section for each volume is 46 μm² per μm³ and ε is −3.2 + 1.8i. The sphere's plasmon needs ε₁ near −3.5 and a small ε₂.", "The remaining notes are on the crystal's structure and ground state.", "The ground state's Fermi level lies about 1.5 eV above a gap of about 0.3 eV, with 2 electrons between them for every 20 atoms.", "By the formula's charges, its Bi has a partly filled s shell, so in the real crystal those ions may split into two valences and open a gap. In our tests BaBiO₃, SrBiO₃ and BiO₂ were metals with one Bi site, but had gaps in lower forms with two."]}, "run_times": {"this_property": ["r²SCAN single point with independent-particle optics (20 atoms, 6×6×6 k-mesh, 208 bands, k·p interpolation between the k-points): 71 s on 4 vCPUs (AMD EPYC)."]}}